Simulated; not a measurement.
{"formula": "Sr2CeIrO6", "space_group": "P2_1/c", "property": "electronic permittivity and Born charges", "method": {"name": "HSE06 perturbation theory, with the ions held, on the structure from r²SCAN, in its magnetic order", "program": "dft", "known_error": "In our tests of HSE06 on 15 magnetic insulators, beside four in which it gave no value or didn't finish, the electronic permittivity was typically 6% from the measured one, and no crystal's mean error was much over 10%, except in two compounds of Eu, whose values were 20 and 51% too high, but no tested crystal had a moment on a 4d or 5d metal."}, "notes": ["HSE06, or a U, can also open a gap in a crystal that is really a metal, and an insulator's response then doesn't apply to it.", "The structure's stability wasn't tested in HSE06.", "The remaining notes are on the crystal's structure and ground state.", "r²SCAN leaves the 4f electron of trivalent Ce at the Fermi level, which can make an insulator a metal. A partly filled 4f shell has several states in r²SCAN, and a calculation can end in one that is up to 0.1 eV per atom above the lowest.", "Without a U, r²SCAN can turn an insulating oxide or halide with moments into a metal.", "The magnetic orders were compared without spin–orbit coupling, which is strong on Ir, and can change which is lowest.", "r²SCAN can give a metal moments that are too large, or that the real one lacks, and can choose the wrong order."], "caution": "Some of these results are doubtful; see the notes after them.", "structure": {"cell": {"a": 5.841, "b": 5.877, "c": 10.042, "beta": 124.99}, "sites": [["Sr", "4e", 0.2628, 0.0368, 0.7516], ["Ce", "2a", 0, 0, 0], ["Ir", "2d", 0.5, 0, 0.5], ["O", "4e", 0.1887, 0.0178, 0.266], ["O", "4e", 0.2668, 0.7066, 0.0411], ["O", "4e", 0.3438, 0.2293, 0.0418]], "relaxed_in": "r²SCAN", "starting_structure": "a measured one from the Crystallography Open Database"}, "values": {"electronic_permittivity": null, "refractive_index": null, "principal_refractive_indices": null, "birefringence": null, "reflectance_below_the_gap": null, "electronic_polarisability_Å3_per_formula_unit": null, "electronic_permittivity_tensor": null, "born_charges_e": null}, "ground_state": {"method": "r²SCAN", "program": "dft", "energy_above_hull_meV_per_atom": 15, "magnetic_order": "ferromagnetic", "kind_of_order_is_decided_in_this_method": false}, "notes_on_the_results": {"notes": ["The numbers that follow are only as calculated, and are too unsure to count as results. The response to a field didn't converge with the k-points of our usual mesh, and a run on a finer one gave no result.", "Electronic permittivity ε∞, with the ions held: 5.55 along b, and from 5.39 to 5.83 in the plane of a and c, with a mean of 5.59. Well below the gap and above the vibrations, the mean gives a refractive index of 2.364, and the birefringence is 0.093.", "Born charges in e, as means over directions: Sr +2.52, Ce +6.33, Ir +4.05 (principal values +2.60, +4.75 and +4.82), O1 −2.64 (principal values −4.94, −1.55 and −1.45), O2 −2.43 (principal values −4.32, −1.52 and −1.45), O3 −2.64 (principal values −4.92, −1.66 and −1.34).", "The crystal has no gap in r²SCAN, and a separate run found one of 1.27 eV in HSE06. That gap is without spin–orbit coupling, which could narrow or close it.", "Where the gap without exact exchange is narrow or closed, as it is here, HSE06's electronic permittivity can be far off.", "The remaining notes are on the crystal's structure and ground state.", "The magnetic order is undecided, since the lowest states are too close to rank with confidence."]}, "run_times": {"this_property": ["HSE06 single point (20 atoms, 36 k-points, spin-polarised): 4.5 min on 16 vCPUs (Intel Xeon).", "HSE06 DFPT permittivity and Born charges with their ground state (20 atoms, 36 k-points, spin-polarised): 51 min on 32 vCPUs (Intel Xeon).", "PBEsol+U single point, 10 runs (20 atoms, spin-polarised): from 21 s (24 k-points, light settings) to 73 s (36 k-points) on 4 vCPUs (Intel Xeon), summing to 6.6 min.", "PBEsol+U single point (20 atoms, 150 k-points, spin-polarised): 30 s on 16 vCPUs (Intel Xeon).", "PBEsol+U search for the lowest filling of the orbitals, 2 runs (20 atoms, 8 k-points, spin-polarised, light settings): 11 s to 2.1 min each on 4 vCPUs (Intel Xeon).", "PBEsol+U single point with band energies, 3 runs (20 atoms, 150 k-points, spin-polarised): from 18 s (bands at 24 k-points) to 76 s (bands at 152 k-points) on 16 vCPUs, summing to 2.3 min.", "HSE06 DFPT permittivity and Born charges with their ground state, unfinished (20 atoms, 108 k-points, spin-polarised): 10 h on 32 vCPUs (Intel Xeon).", "Together these used 350 vCPU-hours."]}}